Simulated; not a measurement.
{"formula": "NaAuF4", "space_group": "I4/mcm", "property": "electric field gradients and quadrupole couplings", "method": {"name": "r²SCAN", "program": "dft", "known_error": "These runs use's own PAW data, which differ from the ground state's."}, "notes": ["The gradients are for atoms at rest. Vzz is the tensor's principal value of largest size. A coupling is the size of eQVzz/h, for the isotope's tabulated quadrupole moment Q (Stone, IAEA, INDC(NDS)-0833, 2021).", "Spin–orbit coupling is left out, which can move the gradients at and beside Au. In our tests it moved some heavy elements' by next to nothing, and Bi's in Bi₂Se₃ by over half.", "The remaining notes are on the crystal's structure and ground state.", "In our tests on compounds of Rh, Ir, Pd, Pt or Au with oxygen or a halogen, the gap in r²SCAN was typically 30 to 50% narrower than HSE06's, which may itself be too wide."], "caution": "The crystal's structure or ground state is in some doubt; see the notes after the results.", "structure": {"cell": {"a": 5.614, "c": 10.438}, "sites": [["Na", "4a", 0, 0, 0.25], ["Au", "4d", 0, 0.5, 0], ["F", "16l", 0.1736, 0.6736, 0.1305]], "relaxed_in": "r²SCAN", "starting_structure": "a measured one from the Crystallography Open Database"}, "values": {"sites": {"Na": {"Vzz_1e21_V_per_m2": 0.46, "asymmetry": 0.0, "isotope": "23Na", "quadrupole_coupling_size_MHz": 1.15, "highest_NQR_line_MHz": 0.577}, "Au": {"Vzz_1e21_V_per_m2": -23.6, "asymmetry": 0.03, "Vzz_axis": "at right angles to c", "isotope": "197Au", "quadrupole_coupling_size_MHz": 312, "highest_NQR_line_MHz": 156}, "F": {"Vzz_1e21_V_per_m2": 21.8, "asymmetry": 0.08}}}, "ground_state": {"method": "r²SCAN", "program": "dft", "energy_above_hull_meV_per_atom": 0, "magnetic_order": "none"}, "notes_on_the_results": {"notes": ["Among the atoms of Au, Vzz lies along 2 different directions.", "By Löwdin's projections in the DFT code, Au's d orbitals hold 8.82 electrons, and dxy + dx²−y² − (dxz + dyz)/2 − dz² is −0.92, with z along the axis of Vzz. These counts move charge from anions to cations, so they compare only between sites with like neighbours, and to about 0.03 electron. A positive imbalance makes Vzz more positive, but uneven p orbitals, which aren't counted, often outweigh it.", "The gradient at Au is less sure than the known error says. Those of linear gold(I) were 11 to 38% too small, and those of square-planar gold(III) up to 1.9 mm/s off, most of all where the measured one is near zero.", "The remaining notes are on the crystal's structure and ground state.", "Learned potentials relaxed some other structures of this formula and put them higher, and DFT didn't calculate them, so one may still be lower."]}, "run_times": {"this_property": ["r²SCAN single point with electric field gradients (12 atoms, 245 k-points): 21 s on 4 vCPUs (Intel Xeon).", "r²SCAN single point (12 atoms, 245 k-points): 11 s on 4 vCPUs (AMD EPYC).", "Together these used 2.1 vCPU-minutes."]}}